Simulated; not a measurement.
{"material": "amorphous Ge₄₆S₄₀Te₁₄", "nominal_atomic_percent": {"Ge": 46.0, "S": 40.0, "Te": 14.0}, "how_its_cells_were_made": "A learned potential (a NEP) cooled 6 melts of about 100 atoms (starting temperature 1200 K) at 0.7 K/ps, under 0.3 GPa, and another, PET-MAD, annealed them. VASP, in r²SCAN+rVV10 without spin, then relaxed each glass's atoms and volume at 0 K. The melts were cooled under a load, which was chosen to bring six trial glasses near their measured densities. So fast a quench leaves more disorder than a real glass has, and the composition may really crystallise or unmix.", "cell": "Number 2 of 6. One cell's values scatter about the glass's.", "atoms_in_the_cell": {"Ge": 46, "S": 40, "Te": 14}, "structure": {"method": "A learned potential's quench, last relaxed in r²SCAN+rVV10 by our DFT code.", "cubic_cell_side_angstrom": 13.716, "positions_angstrom": {"Ge": [[4.43, 7.19, 10.19], [4.21, 11.61, 5.59], [9.46, 11.38, 8.17], [3.26, 3.22, 4.51], [4.16, 5.91, 1.5], [7.23, 10.16, 6.86], [7.25, 3.29, 0.3], [11.06, 12.87, 5.21], [7.44, 11.98, 3.61], [4.19, 0.89, 2.33], [8.04, 5.03, 6.57], [10.14, 10.37, 12.96], [0.58, 9.01, 0.83], [10.04, 7.49, 10.28], [6.99, 7.14, 12.19], [10.15, 7.49, 4.54], [12.02, 3.84, 3.87], [2.97, 5.57, 13.07], [7.45, 7.95, 3.14], [2.26, 7.08, 8.64], [0.37, 11.54, 3.83], [5.24, 3.98, 8.39], [3.09, 9.17, 11.96], [10.95, 10.09, 2.63], [11.43, 12.75, 0.08], [5.02, 4.42, 3.24], [11.98, 1.41, 3.24], [7.84, 7.64, 9.02], [3.77, 11.29, 3.2], [12.68, 9.67, 7.08], [2.65, 10.64, 7.92], [1.05, 4.38, 1.83], [8.08, 0.49, 8.53], [9.23, 2.45, 9.61], [1.13, 3.85, 9.97], [0.07, 10.32, 11.54], [0.25, 6.44, 5.11], [11.05, 2.95, 13.07], [6.07, 3.01, 10.72], [12.24, 3.76, 9.81], [3.06, 4.15, 6.86], [2.67, 13.6, 9.86], [6.08, 0.66, 9.97], [0.31, 0.75, 11.53], [5.19, 8.11, 1.96], [7.95, 11.39, 11.58]], "S": [[6.77, 3.07, 7.01], [12.72, 12.45, 11.93], [12.45, 9.0, 12.97], [9.2, 12.73, 10.08], [1.08, 9.08, 8.28], [1.8, 10.68, 13.26], [2.23, 12.32, 6.53], [2.41, 6.34, 6.44], [1.48, 2.99, 7.81], [2.01, 12.53, 2.57], [12.63, 11.38, 1.84], [13.4, 4.19, 5.52], [8.46, 8.07, 6.94], [5.87, 6.32, 8.48], [3.32, 9.18, 2.75], [11.19, 1.93, 10.87], [9.13, 10.27, 1.39], [5.43, 12.39, 2.18], [9.18, 8.18, 12.29], [13.14, 13.69, 4.68], [0.51, 6.1, 9.56], [9.95, 0.55, 3.86], [10.5, 10.72, 4.79], [2.61, 0.5, 11.96], [8.08, 4.05, 10.79], [3.69, 5.12, 11.01], [4.25, 9.63, 6.73], [2.13, 6.17, 2.57], [1.58, 2.59, 3.05], [6.75, 9.86, 4.39], [12.58, 4.87, 1.94], [3.26, 11.39, 9.91], [4.26, 0.84, 8.6], [0.57, 0.14, 9.28], [4.04, 1.16, 4.69], [1.73, 7.42, 12.85], [5.35, 3.03, 12.89], [1.5, 3.91, 13.42], [11.69, 8.03, 2.81], [11.09, 12.93, 7.4]], "Te": [[5.87, 12.95, 12.11], [5.59, 9.23, 13.35], [6.4, 12.97, 6.01], [9.0, 1.37, 0.04], [6.59, 9.87, 9.75], [6.62, 2.42, 2.72], [7.81, 5.79, 0.74], [6.05, 6.23, 4.84], [12.94, 1.28, 0.73], [11.29, 5.56, 11.55], [10.66, 3.56, 7.72], [11.91, 7.12, 6.77], [9.57, 4.78, 4.07], [11.3, 9.81, 9.48]]}}, "density": {"method": "The volume that VASP's r²SCAN+rVV10 gave after the learned potential's quench.", "known_error": "It was about 4% under the measured density in 32 chalcogenide glasses and films.", "g_per_cm3": 4.12}, "thermal_conductivity": {"method": "Calculated by the harmonic theory of Allen and Feldman, in r²SCAN+rVV10 without spin, by our plane-wave PAW DFT code. That relaxed the cell's atoms again at its volume, to 0.003 eV/Å, and found its force constants by perturbation theory, at 300 eV and Γ. They were interpolated to 4×4×4 wavevectors, with the long-ranged forces of the Born charges. A mode's diffusivity sums its couplings to the others by the heat flux, and we gave that sum's delta function a Gaussian's standard deviation of 0.49 meV, which is four spacings of the lower half of the modes. The modes have Bose–Einstein statistics, and the structure is frozen at every temperature. Anharmonicity, the long free paths of sound waves, any electrons' heat and a film's interfaces are left out.", "known_error": "It usually reads low, and it failed its check on changes. For about 35 chalcogenide glasses and films at room temperature, it gave a median of about 0.75 of the measured value, and 0.6 to 1.15 for eight in ten. Most bulk selenides read about 0.7, as did Ge₂Sb₂Te₅, the best-measured film, while one laboratory's films and two Te-rich glasses mostly read high. It followed the changes among bulk Ge–Ga–Se glasses, but among like tellurides it did worse than assuming none. Other temperatures are unchecked, and many such glasses soften or crystallise below 600 K.", "at_300_k_w_per_m_k": 0.215, "along_x_y_and_z_at_300_k_w_per_m_k": [0.216, 0.213, 0.215], "by_temperature_w_per_m_k": {"100 K": 0.185, "150 K": 0.201, "200 K": 0.209, "250 K": 0.213, "300 K": 0.215, "400 K": 0.217, "500 K": 0.218, "600 K": 0.219}}, "dielectric_response": {"method": "Perturbation theory in r²SCAN+rVV10 by our DFT code, on one shifted k-point, with the ions' part from the harmonic modes at Γ. One soft mode can dominate that part in a cell.", "known_error": "These weren't checked against measurements, and defect levels in a quenched cell's gap can inflate them. In 99 chalcogenide cells the electronic constant was a median 6% above that of a method in VASP, and the static one 9%. In this cell, the program warned that the k-points may be too few for this response.", "electronic_dielectric_constant": 12.7, "static_dielectric_constant": 24.4, "mean_born_charges_e": {"Ge": 2.31, "S": -2.18, "Te": -1.36}}, "run_times": ["r²SCAN+rVV10 relaxation, perturbation theory with a field and Allen–Feldman sums in our DFT code (100 atoms): 956 s on 16 vCPUs (AMD EPYC)."]}